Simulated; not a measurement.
{"formula": "Ca2PtO4", "space_group": "Pbam", "property": "relaxed structure and formation energy", "method": {"name": "r²SCAN", "program": "our DFT code", "known_error": "On oxides and halides in our tests, it missed measured formation enthalpies by 0.07 eV per atom and volumes by 1% on average. Its competing phases and elements may have used any of our builds. Put on one zero, their energies agreed within 0.13 meV per atom in nine of ten, but about one magnetic run in fifty ended in another state."}, "notes": ["A learned potential took the relaxation's first steps, and DFT finished it. No distortion of lower symmetry was looked for, except any that an order of spins or orbitals brings, so the crystal may be unstable against one.", "The values with spin–orbit coupling rest on a further run, with no atom moved. All the others leave it out. In our tests on six compounds, our DFT code and VASP differed by 0.01 eV per atom on average in the coupling's effect on the formation energy.", "The hull is built from a list of measured and predicted phases of these elements, in the same method. Most of those were relaxed by a learned potential and then loosely by DFT, which in a few left the potential's cell as it was.", "In our tests the cohesive energies of 22 transition metals missed by 0.4 eV per atom on average, and a compound carries its elements' errors in proportion.", "A label such as O1 counts that element's sites, in the structure's order.", "The formation energy is relative to fcc Ca, fcc Pt and O₂ molecules.", "In our tests on compounds of Rh, Ir, Pd, Pt or Au with oxygen or a halogen, the gap in r²SCAN was typically 30 to 50% narrower than HSE06's, which may itself be too wide."], "structure": {"cell": {"a": 5.736, "b": 9.49, "c": 3.226}, "sites": [["Ca", "4g", 0.0781, 0.3154, 0], ["Pt", "2b", 0, 0, 0.5], ["O", "4g", 0.2127, 0.048, 0], ["O", "4h", 0.137, 0.8026, 0.5]], "relaxed_in": "r²SCAN", "before_relaxation": {"source": "a calculated one from the Open Quantum Materials Database", "space_group": "Pbam", "cell": {"a": 5.714, "b": 9.512, "c": 3.239}, "sites": [["Ca", "4g", 0.0762, 0.3159, 0], ["Pt", "2b", 0, 0, 0.5], ["O", "4g", 0.2165, 0.048, 0], ["O", "4h", 0.1396, 0.8015, 0.5]]}}, "values": {"formation_energy_eV_per_atom": -2.213, "energy_above_hull_meV_per_atom": 0, "cohesive_energy_eV_per_atom": 5.24, "band_gap_eV": 1.41, "gap_is_direct": false, "least_direct_gap_eV": 1.76, "density_g_per_cm3": 6.42, "volume_Å3_per_atom": 12.54, "magnetic_order": "none", "formation_energy_with_spin_orbit_eV_per_atom": -2.227, "band_gap_with_spin_orbit_eV": 1.46, "least_direct_gap_with_spin_orbit_eV": 1.77, "dimensions_of_bonding": 3, "is_polar": false, "nearest_neighbours_Å": {"Pt–O": 2.03, "Ca–O": 2.3}, "neighbours": {"Ca": "7 O at 2.30 to 2.65 Å", "Pt": "6 O (2 at 2.03 and 4 at 2.07 Å) [PtO₆ octahedron, angles 78 to 102°]", "O1": "2 Pt at 2.07 Å (102° apart) and 3 Ca (1 at 2.46, 1 at 2.51 and 1 at 2.65 Å)", "O2": "1 Pt at 2.03 Å and 4 Ca (2 at 2.30 and 2 at 2.32 Å)"}, "shortest_distances_of_other_pairs_Å": {"Ca–Ca": 3.13, "Pt–Pt": 3.23, "Ca–Pt": 3.39}, "lowest_mixture_of_other_formulas": [{"formula": "CaPtO3", "space_group": "Cmcm", "share_of_atoms": 0.571, "formation_energy_eV_per_atom": -1.793, "structure_is_from": "the Materials Project"}, {"formula": "Ca6PtO8", "space_group": "Fm-3m", "share_of_atoms": 0.429, "formation_energy_eV_per_atom": -2.756, "structure_is_by_analogy": true}], "energy_above_that_mixture_meV_per_atom": -7}, "notes_on_the_results": {"notes": ["Through its 7 O, Ca shares faces with 2 Ca, edges with 3 Ca and 4 Pt, and corners with 6 Ca and 2 Pt. Through its 6 O, Pt shares edges with 8 Ca and 2 Pt, and corners with 4 Ca.", "Learned potentials relaxed some other structures of this formula and put them higher, and DFT didn't calculate them. The nearest is in space group Imma, and is estimated to lie about 95 meV per atom higher.", "The relaxed crystal is itself among the listed phases, one from OQMD.", "No moments survive from a start with parallel spins.", "The band gap is indirect, from the zone-boundary point k = (0, 0, 0.5) to a point near k = (0.49, 0, 0.33). The least direct gap lies at a point near k = (0.37, 0, 0.37). Here k is in the reciprocal axes of the conventional cell."]}, "run_times": {"relaxation_and_ground_state": ["The learned potential PET-MAD, first guess at the structure, which DFT may not use (14 atoms): 11 s on 4 vCPUs (Intel Xeon).", "Our DFT code, r²SCAN single point, 3 runs (14 atoms): from 6 s (36 k-points) to 17 s (210 k-points) on 4 vCPUs (AMD EPYC), summing to 36 s.", "Our DFT code, r²SCAN relaxation (14 atoms, 60 k-points, 6 steps): 13 s on 4 vCPUs (AMD EPYC).", "Our DFT code, r²SCAN single point with band energies (14 atoms, 60 k-points, bands at 91 k-points): 6 s on 16 vCPUs (AMD EPYC).", "Our DFT code, r²SCAN single point with band energies, 2 runs (14 atoms, 60 k-points): 12 s (bands at 17 k-points) and 14 s (bands at 32 k-points) on 4 vCPUs (AMD EPYC).", "Our DFT code, r²SCAN+SOC single point with band energies (14 atoms, 36 k-points, bands at 15 k-points): 11 s on 16 vCPUs (AMD EPYC).", "Together these used 10 vCPU-minutes."]}}